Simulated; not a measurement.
{"formula": "MnRhIr2", "space_group": "I-4m2", "property": "magnetocrystalline anisotropy and orbital moments", "method": {"name": "r²SCAN with spin–orbit coupling, by second variation with a local stand-in for r²SCAN's exchange–correlation kernel in the spins' response", "program": "dft", "known_error": "On 20 ferromagnetic metals in our tests, given their measured structures and orders, it had the measured easy direction for 15 and the anisotropy constant within a factor of two for 10, but another order can reverse its sign."}, "notes": ["Orbital moments are means over a site's atoms, within atomic spheres, in second variation, and positive where parallel to the atom's spin.", "With so heavy an element, second variation can be a third off a self-consistent result.", "The finest k-mesh has 11,664 points, with 71 empty bands and a smearing of 0.1 eV.", "The anisotropy is for 0 K, and includes the dipolar energy. We haven't tested the orbital moments against measurements.", "An element's sites are numbered as they come in the structure.", "The remaining notes are on the crystal's structure and ground state.", "r²SCAN can give a metal moments that are too large, or that the real one lacks, and can choose the wrong order."], "caution": "Some of these results are doubtful; see the notes after them.", "structure": {"cell": {"a": 3.808, "c": 7.649}, "sites": [["Mn", "2a", 0, 0, 0], ["Rh", "2c", 0, 0.5, 0.25], ["Ir", "2b", 0, 0, 0.5], ["Ir", "2d", 0, 0.5, 0.75]], "relaxed_in": "r²SCAN", "starting_structure": "a calculated one from the Alexandria database"}, "values": {"anisotropy_constant_MJ_per_m3": -1.96, "anisotropy_energy_meV_per_magnetic_atom": -0.68, "easy_plane_at_right_angles_to": "c", "direction_is_clear_of_the_k_point_error": true, "orbital_moments_μB": {"spins along c": {"Mn": 0.047, "Ir1": 0.084}, "spins along a": {"Mn": 0.054, "Ir1": 0.092}}}, "ground_state": {"method": "r²SCAN", "program": "dft", "energy_above_hull_meV_per_atom": 6, "magnetic_order": "antiferromagnetic"}, "notes_on_the_results": {"notes": ["In the calculated order, spins are parallel out to 3.81 Å, and opposed in all of the Mn–Mn pairs at 4.68 Å and in none at 5.39 Å. The real crystal's pattern can be another.", "Spin–orbit coupling is added to the collinear state by second variation. In r²SCAN the spin moments within atomic spheres are Mn ±3.62 μB.", "The spins lie in the plane at right angles to c. Along c they cost 0.68 meV per magnetic atom more, so K = −1.96 MJ/m³, to within about 0.53 from the k-points and their smearing.", "In meV per magnetic atom, the energy along a less that along c is made of −0.58 from spin–orbit coupling in second variation and −0.10 from the dipolar fields of every atom's moment (without a sample's shape). Half the change in each element's spin–orbit energy is Mn +0.02, Rh −0.42, Ir +0.04. That splits what two elements cause together equally between them, and would add up to the first part if second order were exact. Here the shares add up to −0.36, which is far from it, so they are at best a rough guide to which element causes the anisotropy."]}, "run_times": {"this_property": ["r²SCAN single point with force-theorem magnetic anisotropy (8 atoms, 432 k-points, spin-polarised): 2.5 min on 4 vCPUs (Intel Xeon).", "r²SCAN single point with force-theorem magnetic anisotropy, 2 runs (8 atoms, 432 k-points, spin-polarised): 3.3 min (3,456-point k-mesh for the non-self-consistent bands) and 4.7 min (11,664-point k-mesh for the non-self-consistent bands) on 16 vCPUs (Intel Xeon).", "pymatgen, Ewald sums of magnetic dipoles: 1 s on 4 vCPUs (AMD EPYC).", "Together these used 2.3 vCPU-hours."]}}